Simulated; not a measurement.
{"material": "amorphous Hf₁O₁.₇₁N₀.₁₉ on monolayer MoS₂", "family": "amorphous insulators on monolayer channels", "design": {"channel": "MoS2", "host": "Hf", "guest": null, "share": 0.3, "nitrogen": 0.1}, "what": "one periodic stack of amorphous Hf₁O₁.₇₁N₀.₁₉ and monolayer MoS₂, with two interfaces", "formula": "Hf38Mo12H8N8O68S24", "method": "A stack is periodic, with one perfect trigonal prismatic sheet of 12 formula units between the two faces of a film of the insulator. The film was melted and quenched alone by the learned potential PET-MAD, with every mass set to 25 u, and four hydrogens on each face, which extra anions balance (two H₂O in an oxide). Restraints kept it within 21 Å, the anions apart, and each hydrogen on an anion near its face. That potential, with D3's dispersion, laid the sheet on the film and set the stack's height. Then r²SCAN+rVV10 relaxed its atoms for up to about eight steps at Γ, and r²SCAN at one other k-point lined up the sheet and the film's middle by the potentials at their atoms. The insulator's edges are medians over 6 cells of the glass alone, which PET-MAD quenched and r²SCAN relaxed. They are from PBE0 with 1/ε∞ of exact exchange, in one snapshot of PET-MAD's zero-point and 300 K vibrations. The sheet is cut from the 2H crystal, as r²SCAN+rVV10 relaxes that. Its edges are the free sheet's in HSE06, each moved as spin–orbit coupling moves r²SCAN's. The code is our DFT code, but for the crystal, the spin–orbit shifts and the glass's ε∞, which are VASP's.", "check_against_measurements": {"summary": "This method failed its check, against 20 barriers for holes by photoemission on MoS₂ and WS₂ of one or more layers. A change of insulator was 1.31 eV off (root mean square), where 0.5 was allowed and predicting no change gives 1.28. The values were 1.0 eV off, and the worst, one each of TiO₂ and ZnO, 2.5 eV. Three changes of channel on silica were 0.95 eV off, against 0.57. Six conduction edges by internal photoemission were from 0.4 eV too low to 1.4 eV too high. These figures are from before hydrogen was tethered to the anions in the melt. The channel's gap, which the barrier for electrons subtracts, is unchecked, as are the density, the permittivity and the bonds.", "properties": {}}, "caveats": ["The barriers rest on the dipoles of the film's faces, which the potential and the assumed amount of hydrogen set, and the standard errors leave that out. The potential feels no long-range field, and nothing keeps a film unpolarised. So a stack's barriers are for the film's middle, between faces whose own can differ by 2 eV. An insulator that is grown on a sheet may meet it quite differently, and its screening of the sheet's gap isn't included.", "A stack has a gap if r²SCAN gives it over 0.3 eV at its one k-point. The others are averaged in, and the mean is unsound if they are the majority.", "By our own rule, a cell is partly crystallised if its cations' strongest Bragg peak is over half a perfect crystal's. Glassy ones have 0.15 to 0.4 of it, and some lie between.", "The hybrid's gaps of these glasses can miss those of real films by about 2 eV either way. Silica's is 9.9 eV against a measured 8.9 (Afanas'ev and Stesmans, 2000).", "The quick quench leaves defects in some films, such as molecules of water, or silicon with under four anions."], "against_photoemission": "This very pair wasn't compared. In the check's HfO₂ on multilayer MoS₂, the barrier for holes is 0.19 eV above the median of 2 series of measurements (whose values span 0.2 eV). Nitrogen moves the valence edge, and this design may miss by another amount.", "this_stack": {"electron_barrier_ev": 2.171, "hole_barrier_ev": 1.034, "r2scan_gap_at_one_k_point_ev": 1.893}, "mean_of_all_stacks": {"electron_barrier_ev": 2.334, "hole_barrier_ev": 0.873, "percent_with_a_gap": 100.0}, "partly_crystallised": false, "strongest_bragg_peak_of_the_cations": 0.454, "closest_pair_across_without_hydrogen": {"atoms": "S–O", "angstrom": 3.03}, "hydrogens_on_no_anion": 0, "oxygens_with_two_or_more_hydrogens": 0, "quench_ps": 13.8, "structure_from_learned_potential": {"lattice_angstrom": [[11.0, 0.0, 0.0], [-5.5, 9.526, 0.0], [0.0, 0.0, 24.45]], "sites_fractional": [["Mo", 0.16, 0.6529, 0.0661], ["S", 0.8272, 0.3195, 0.0016], ["S", 0.8271, 0.3204, 0.129], ["Mo", 0.3281, 0.9862, 0.0656], ["S", 0.9943, 0.652, 0.0015], ["S", 0.9918, 0.6511, 0.1287], ["Mo", 0.1598, 0.152, 0.0647], ["S", 0.8267, 0.8196, 0.0019], ["S", 0.8277, 0.8195, 0.1286], ["Mo", 0.3244, 0.4846, 0.0657], ["S", 0.9931, 0.1534, 0.0018], ["S", 0.9944, 0.154, 0.1289], ["Mo", 0.4934, 0.8231, 0.0667], ["S", 0.1599, 0.4868, 0.0022], ["S", 0.1593, 0.486, 0.1297], ["Mo", 0.494, 0.3195, 0.0651], ["S", 0.1613, 0.9854, 0.0016], ["S", 0.1606, 0.9849, 0.1281], ["Mo", 0.6613, 0.6524, 0.0654], ["S", 0.3269, 0.3199, 0.0015], ["S", 0.3253, 0.317, 0.1284], ["Mo", 0.8267, 0.9868, 0.0656], ["S", 0.4929, 0.6556, 0.0043], ["S", 0.4936, 0.6539, 0.1281], ["Mo", 0.661, 0.1539, 0.0656], ["S", 0.3271, 0.8196, 0.0027], ["S", 0.3261, 0.8206, 0.1306], ["Mo", 0.8268, 0.4856, 0.065], ["S", 0.4944, 0.153, 0.0018], ["S", 0.4947, 0.1544, 0.1291], ["Mo", 0.9937, 0.8179, 0.065], ["S", 0.6603, 0.4865, 0.0014], ["S", 0.6607, 0.4862, 0.1287], ["Mo", 0.9933, 0.3203, 0.0655], ["S", 0.6597, 0.9867, 0.0022], ["S", 0.6617, 0.9891, 0.1299], ["N", 0.533, 0.9707, 0.5953], ["O", 0.6833, 0.4085, 0.263], ["O", 0.1942, 0.7238, 0.7541], ["O", 0.7711, 0.1742, 0.6789], ["O", 0.5974, 0.2219, 0.4967], ["O", 0.2389, 0.4279, 0.7018], ["Hf", 0.9867, 0.4283, 0.5525], ["O", 0.1365, 0.8428, 0.8636], ["O", 0.8597, 0.9659, 0.2488], ["Hf", 0.0853, 0.1727, 0.5784], ["O", 0.1625, 0.3045, 0.291], ["O", 0.3761, 0.2479, 0.7183], ["Hf", 0.8833, 0.3086, 0.7462], ["O", 0.6071, 0.9082, 0.7126], ["O", 0.1401, 0.025, 0.7615], ["O", 0.629, 0.4329, 0.4168], ["O", 0.5404, 0.6211, 0.3391], ["N", 0.6533, 0.9094, 0.5095], ["O", 0.5022, 0.3272, 0.8253], ["N", 0.876, 0.0296, 0.6077], ["Hf", 0.1038, 0.6822, 0.6735], ["Hf", 0.5386, 0.4589, 0.5845], ["O", 0.9698, 0.5972, 0.3577], ["O", 0.6307, 0.0828, 0.2867], ["Hf", 0.7216, 0.3227, 0.4335], ["O", 0.2837, 0.1017, 0.4482], ["Hf", 0.6694, 0.2733, 0.6439], ["O", 0.4441, 0.3521, 0.5039], ["O", 0.5444, 0.5706, 0.6534], ["Hf", 0.7518, 0.0764, 0.5624], ["Hf", 0.5611, 0.2229, 0.3077], ["O", 0.0496, 0.138, 0.3976], ["Hf", 0.4296, 0.2995, 0.4116], ["O", 0.9058, 0.4761, 0.4778], ["Hf", 0.1799, 0.9286, 0.2809], ["Hf", 0.3995, 0.1369, 0.5202], ["O", 0.4597, 0.4784, 0.2312], ["Hf", 0.07, 0.9659, 0.4215], ["Hf", 0.8965, 0.5875, 0.2825], ["Hf", 0.8198, 0.0081, 0.6869], ["Hf", 0.6923, 0.7871, 0.2914], ["O", 0.9109, 0.2037, 0.3202], ["O", 0.3228, 0.3909, 0.585], ["O", 0.2544, 0.902, 0.6648], ["Hf", 0.6968, 0.76, 0.4865], ["O", 0.073, 0.3401, 0.6048], ["Hf", 0.4169, 0.6712, 0.3866], ["N", 0.0662, 0.9457, 0.3409], ["O", 0.5348, 0.7927, 0.2519], ["O", 0.2252, 0.0783, 0.5725], ["Hf", 0.1773, 0.22, 0.74], ["N", 0.0249, 0.4061, 0.8081], ["O", 0.888, 0.8536, 0.458], ["O", 0.4021, 0.0248, 0.7912], ["O", 0.3946, 0.0486, 0.263], ["O", 0.5096, 0.565, 0.8897], ["O", 0.6998, 0.2026, 0.7949], ["Hf", 0.5382, 0.6955, 0.7151], ["O", 0.0569, 0.4273, 0.3951], ["O", 0.2726, 0.8474, 0.3323], ["Hf", 0.4551, 0.8983, 0.2871], ["O", 0.4995, 0.644, 0.4572], ["O", 0.6655, 0.6251, 0.543], ["O", 0.1462, 0.1497, 0.6589], ["O", 0.1615, 0.2417, 0.5001], ["Hf", 0.324, 0.4548, 0.4976], ["O", 0.4148, 0.638, 0.7824], ["O", 0.7789, 0.6798, 0.2708], ["O", 0.94, 0.6943, 0.69], ["O", 0.7181, 0.3785, 0.7209], ["O", 0.0572, 0.7519, 0.2466], ["O", 0.3224, 0.4111, 0.4128], ["Hf", 0.5232, 0.2217, 0.7675], ["O", 0.6078, 0.5716, 0.7586], ["Hf", 0.3049, 0.1081, 0.6508], ["O", 0.1398, 0.0786, 0.2453], ["O", 0.4833, 0.2407, 0.6008], ["N", 0.4983, 0.1366, 0.3863], ["Hf", 0.0082, 0.087, 0.3095], ["O", 0.3808, 0.9468, 0.4954], ["Hf", 0.7235, 0.0851, 0.3601], ["O", 0.9296, 0.2079, 0.5225], ["Hf", 0.4594, 0.4807, 0.8195], ["N", 0.1145, 0.5959, 0.6008], ["O", 0.4994, 0.1188, 0.6871], ["O", 0.7094, 0.4731, 0.6258], ["Hf", 0.2012, 0.5316, 0.7638], ["O", 0.2858, 0.7062, 0.4344], ["O", 0.8078, 0.1817, 0.4316], ["Hf", 0.2554, 0.5168, 0.6243], ["O", 0.2777, 0.566, 0.3235], ["O", 0.959, 0.1611, 0.7384], ["Hf", 0.0675, 0.6103, 0.4264], ["O", 0.3645, 0.7013, 0.6735], ["Hf", 0.3716, 0.4459, 0.3022], ["O", 0.7928, 0.9434, 0.3468], ["O", 0.3775, 0.6295, 0.555], ["O", 0.134, 0.8208, 0.4327], ["O", 0.7481, 0.3006, 0.3509], ["O", 0.2536, 0.3628, 0.8021], ["Hf", 0.2026, 0.8976, 0.7905], ["O", 0.1378, 0.4614, 0.4944], ["Hf", 0.4533, 0.831, 0.5314], ["N", 0.5155, 0.8819, 0.3683], ["Hf", 0.4562, 0.9202, 0.6697], ["O", 0.9757, 0.4679, 0.2567], ["Hf", 0.0217, 0.2655, 0.4465], ["O", 0.0297, 0.4832, 0.7069], ["Hf", 0.7362, 0.5894, 0.6944], ["Hf", 0.3549, 0.9295, 0.4088], ["O", 0.7567, 0.7965, 0.7003], ["O", 0.7882, 0.286, 0.5806], ["Hf", 0.057, 0.4088, 0.3127], ["O", 0.4209, 0.3019, 0.3278], ["H", 0.6326, 0.4504, 0.2465], ["H", 0.8963, 0.9507, 0.2154], ["H", 0.1939, 0.1549, 0.2206], ["H", 0.4748, 0.5499, 0.2047], ["H", 0.0285, 0.3677, 0.8454], ["H", 0.6804, 0.1299, 0.821], ["H", 0.1369, 0.8643, 0.9015], ["H", 0.5075, 0.6208, 0.9195]]}, "structure_after_r2scan": {"lattice_angstrom": [[11.0, 0.0, 0.0], [-5.5, 9.526, 0.0], [0.0, 0.0, 24.45]], "sites_fractional": [["Mo", 0.0859, 0.6225, 0.0658], ["S", 0.7523, 0.2888, 0.001], ["S", 0.7525, 0.2892, 0.1292], ["Mo", 0.2522, 0.9557, 0.0653], ["S", 0.9197, 0.6223, 0.0013], ["S", 0.9177, 0.621, 0.1293], ["Mo", 0.0853, 0.1222, 0.0647], ["S", 0.752, 0.7891, 0.0013], ["S", 0.7512, 0.7879, 0.1293], ["Mo", 0.2512, 0.4553, 0.0648], ["S", 0.9182, 0.1221, 0.0012], ["S", 0.9195, 0.1233, 0.1289], ["Mo", 0.4192, 0.7909, 0.0654], ["S", 0.0851, 0.4564, 0.0012], ["S", 0.0857, 0.4552, 0.1292], ["Mo", 0.4191, 0.2892, 0.0647], ["S", 0.0852, 0.9546, 0.0012], ["S", 0.0842, 0.9547, 0.1285], ["Mo", 0.5858, 0.6219, 0.0649], ["S", 0.252, 0.2891, 0.0008], ["S", 0.252, 0.2889, 0.1286], ["Mo", 0.752, 0.9557, 0.0655], ["S", 0.4184, 0.6237, 0.0019], ["S", 0.4182, 0.623, 0.1281], ["Mo", 0.5858, 0.123, 0.0651], ["S", 0.2521, 0.7892, 0.0016], ["S", 0.2531, 0.79, 0.1298], ["Mo", 0.7525, 0.4552, 0.0648], ["S", 0.4186, 0.1221, 0.0011], ["S", 0.4191, 0.1235, 0.1289], ["Mo", 0.918, 0.7879, 0.0651], ["S", 0.5861, 0.4554, 0.0009], ["S", 0.5866, 0.455, 0.1284], ["Mo", 0.919, 0.2894, 0.0651], ["S", 0.586, 0.9563, 0.0014], ["S", 0.5859, 0.9574, 0.1294], ["N", 0.5503, 0.9681, 0.5914], ["O", 0.7099, 0.423, 0.2594], ["O", 0.2144, 0.7302, 0.7556], ["O", 0.7922, 0.1786, 0.6788], ["O", 0.6192, 0.2405, 0.497], ["O", 0.2618, 0.4339, 0.7025], ["Hf", 0.0051, 0.4331, 0.5532], ["O", 0.1529, 0.8551, 0.8628], ["O", 0.8861, 0.973, 0.249], ["Hf", 0.1064, 0.1792, 0.5787], ["O", 0.1817, 0.3181, 0.2944], ["O", 0.4, 0.2544, 0.7179], ["Hf", 0.906, 0.3125, 0.7457], ["O", 0.6259, 0.9115, 0.7091], ["O", 0.1636, 0.0324, 0.7588], ["O", 0.6556, 0.4504, 0.4189], ["O", 0.5624, 0.6372, 0.341], ["N", 0.6843, 0.9139, 0.5087], ["O", 0.5292, 0.3371, 0.8256], ["N", 0.8979, 0.0336, 0.6089], ["Hf", 0.1236, 0.6878, 0.6743], ["Hf", 0.5579, 0.4625, 0.5842], ["O", 0.0125, 0.6034, 0.3533], ["O", 0.6568, 0.0983, 0.2875], ["Hf", 0.7467, 0.3369, 0.4343], ["O", 0.3093, 0.1082, 0.4467], ["Hf", 0.6895, 0.2779, 0.6439], ["O", 0.4615, 0.357, 0.5035], ["O", 0.5626, 0.575, 0.6526], ["Hf", 0.7721, 0.0775, 0.5629], ["Hf", 0.5901, 0.241, 0.3065], ["O", 0.0679, 0.1444, 0.3982], ["Hf", 0.4577, 0.3109, 0.4128], ["O", 0.93, 0.4894, 0.4781], ["Hf", 0.2048, 0.9433, 0.28], ["Hf", 0.4204, 0.1428, 0.5205], ["O", 0.4669, 0.4949, 0.2339], ["Hf", 0.0928, 0.9752, 0.4212], ["Hf", 0.9252, 0.601, 0.2804], ["Hf", 0.8404, 0.0115, 0.6874], ["Hf", 0.7153, 0.7981, 0.2921], ["O", 0.9325, 0.2164, 0.3218], ["O", 0.3423, 0.3966, 0.5844], ["O", 0.2732, 0.9053, 0.6643], ["Hf", 0.7189, 0.76, 0.4842], ["O", 0.0934, 0.3458, 0.6053], ["Hf", 0.4383, 0.6865, 0.387], ["N", 0.0917, 0.9589, 0.3406], ["O", 0.5579, 0.8059, 0.2526], ["O", 0.246, 0.0836, 0.5726], ["Hf", 0.2011, 0.2298, 0.7396], ["N", 0.0491, 0.4063, 0.8079], ["O", 0.909, 0.8548, 0.4551], ["O", 0.4214, 0.0351, 0.793], ["O", 0.4214, 0.0658, 0.2632], ["O", 0.5388, 0.5823, 0.8898], ["O", 0.7231, 0.2096, 0.7946], ["Hf", 0.557, 0.6994, 0.7145], ["O", 0.0811, 0.4348, 0.3984], ["O", 0.2976, 0.8641, 0.3313], ["Hf", 0.4811, 0.9147, 0.2874], ["O", 0.5144, 0.66, 0.4603], ["O", 0.6838, 0.6289, 0.5426], ["O", 0.1709, 0.1607, 0.6585], ["O", 0.182, 0.2465, 0.4995], ["Hf", 0.3437, 0.4613, 0.4979], ["O", 0.4373, 0.6436, 0.7828], ["O", 0.8015, 0.6889, 0.2742], ["O", 0.9585, 0.6973, 0.6909], ["O", 0.7377, 0.3835, 0.7204], ["O", 0.0809, 0.7678, 0.2442], ["O", 0.3502, 0.4231, 0.4121], ["Hf", 0.5455, 0.2289, 0.7676], ["O", 0.6267, 0.5752, 0.7578], ["Hf", 0.3243, 0.1117, 0.6511], ["O", 0.1663, 0.0956, 0.2456], ["O", 0.5027, 0.2442, 0.601], ["N", 0.531, 0.1559, 0.3864], ["Hf", 0.0309, 0.1007, 0.3104], ["O", 0.414, 0.9615, 0.4928], ["Hf", 0.7455, 0.0984, 0.3611], ["O", 0.9507, 0.2107, 0.5238], ["Hf", 0.4834, 0.4886, 0.82], ["N", 0.1313, 0.5987, 0.602], ["O", 0.5203, 0.1202, 0.6866], ["O", 0.7285, 0.4776, 0.6252], ["Hf", 0.2241, 0.5394, 0.7644], ["O", 0.3109, 0.7199, 0.4383], ["O", 0.8272, 0.1933, 0.4331], ["Hf", 0.275, 0.5221, 0.6243], ["O", 0.2959, 0.5787, 0.3266], ["O", 0.9818, 0.1664, 0.7383], ["Hf", 0.0945, 0.6202, 0.4272], ["O", 0.3796, 0.7036, 0.6748], ["Hf", 0.3885, 0.4551, 0.3072], ["O", 0.8134, 0.9557, 0.3466], ["O", 0.3954, 0.6357, 0.5558], ["O", 0.1569, 0.8302, 0.4312], ["O", 0.7778, 0.3219, 0.3505], ["O", 0.2792, 0.3686, 0.803], ["Hf", 0.2234, 0.9057, 0.7899], ["O", 0.1581, 0.4662, 0.496], ["Hf", 0.478, 0.8306, 0.5237], ["N", 0.5366, 0.8972, 0.369], ["Hf", 0.4751, 0.9223, 0.6659], ["O", 0.9963, 0.4764, 0.2542], ["Hf", 0.0404, 0.2705, 0.4476], ["O", 0.053, 0.4898, 0.7086], ["Hf", 0.7548, 0.593, 0.6939], ["Hf", 0.3786, 0.9481, 0.4082], ["O", 0.7753, 0.7995, 0.7003], ["O", 0.8073, 0.2891, 0.5808], ["Hf", 0.0724, 0.4234, 0.3152], ["O", 0.4506, 0.3179, 0.3283], ["H", 0.6602, 0.4701, 0.2468], ["H", 0.9295, 0.9564, 0.2178], ["H", 0.2249, 0.1811, 0.2259], ["H", 0.4777, 0.5732, 0.2121], ["H", 0.0582, 0.3576, 0.8417], ["H", 0.7108, 0.1529, 0.8263], ["H", 0.136, 0.884, 0.8976], ["H", 0.5106, 0.631, 0.9147]]}, "definitions": "The barrier for holes is the channel's valence edge less the insulator's, and that for electrons is the insulator's conduction edge less the channel's. By our own rule, the glass's valence edge passes over one filled level for every 20 anions, which in oxides usually puts it 0.2 to 0.7 eV under the highest, and with nitrogen can put it further. Its conduction edge passes over up to as many empty levels that are spread over fewer than ten atoms.", "run_times": ["r²SCAN and HSE06 on the channel in our DFT code, 2 runs (3 to 12 atoms): 8 to 30 s each on 16 vCPUs (AMD EPYC, Intel Xeon).", "melt, quench and vibrations of the glass with PET-MAD, 6 runs (99 atoms): 1,754 to 2,446 s each on 4 vCPUs (AMD EPYC).", "r²SCAN relaxation of the glass in our DFT code, 6 runs (99 atoms): 129 to 827 s each on 16 vCPUs (AMD EPYC, Intel Xeon).", "levels of the glass in our DFT code, once with HSE06 and twice with dielectric-dependent PBE0, 6 runs (99 atoms): 423 to 873 s each on 16 vCPUs (AMD EPYC, Intel Xeon).", "melt and quench of the film with PET-MAD, 16 runs (122 atoms): 1,343 to 2,650 s each on 4 vCPUs (AMD EPYC).", "relaxation of the sheet on the film with PET-MAD and D3, 16 runs (158 atoms): 455 to 1,662 s each on 4 vCPUs (AMD EPYC).", "r²SCAN+rVV10 relaxation of the stack in our DFT code, 16 runs (158 atoms): 114 to 162 s each on 16 vCPUs (AMD EPYC)."]}